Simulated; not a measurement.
{"subject": "Segregation of Cl in place of Si to the coincidence interface of C54 TiSi2(001) with bcc Ta(110)", "series": ["Guests in place of Si at the coincidence interface of C54 TiSi2(001) with bcc Ta(110), in which the guest changes", "Cl in place of Si at the interfaces of TiSi2 (C54), in which the other material or the faces that meet changes"], "method": "Plane-wave PAW r²SCAN, at a cutoff of 360 eV, with no spin–orbit coupling, zero-point energy or entropy. The periodic cell has 168 sites and one guest for every 1.18 nm² of the interface, 8.2 Å from its images. Its size is fixed, and its second interface, whose atoms are held, is 13.0 Å away across the TiSi2. The learned potential PET-MAD proposed forms at the interface from 108 starts. r²SCAN relaxed 7 of those forms, mostly the likeliest to be lowest. The perfect crystal, in a cell of 96 sites, was searched likewise. Throughout, the perfect crystal included, the guest replaces one Si atom. It may prefer another sort of site, which isn't compared here. A guest beside a vacancy wasn't tried, and a large one may lie lower there. Nor was it tried on the sites of the Ta or inside that, where it may lie lower. Relaxations ran to 0.015 eV/Å, looser than the program's default, on 3 k-points with a Gaussian smearing of 0.25 eV. Each energy is a single point on 22 k-points, at a smearing of 0.15 eV, with a search for lower electronic states, extrapolated to no smearing. In those the program solves a few k-points and interpolates to the rest, which isn't its default, and the search's trials take a coarser mesh. The other cells' meshes are about as dense. The other methods are such single points on r²SCAN's lowest structures, scaled to their own volume of TiSi2: PBEsol (390 eV, lengths × 0.996) and RPBE (390 eV, lengths × 1.0114). Neighbours are an element's atoms up to 1.25 times as far as its nearest. A segregation energy is a form's energy less that of the guest's lowest form in the perfect crystal, so a negative one means that the interface binds it. Whether the guest would dissolve or precipitate isn't tested.", "known_errors": "In our tests on 6 cases at interfaces, twice the area moved the lowest segregation energy by 0.04 eV on average (8% of the mean size, and at most 0.11 eV), and the change in the work of separation by 0.07 eV on average (8% of the mean size, and at most 0.18 eV). Harder searches on other potentials found a form over 0.05 eV lower, in the bulk or at the interface, in none of 20 random cases, and on the faces in 4 of 20. None of those tests had a compound wire or SiO2. ", "lab_check": "Too few measurements could be compared to pass or fail our segregation energies at interfaces. Against the only one, a loosely measured enthalpy at Al's interface with Al₂O₃, r²SCAN bound the guest too weakly, by 57% of the measured size.", "clean_interface": {"method": "r²SCAN", "surface_cells_of_wire_and_partner": [6, 15], "angle_between_their_shortest_lattice_vectors_deg": 10.7, "wire_strain_percent": 0, "partner_principal_strains_percent": [1.6, 0.2], "wire_thickness_A": 13.0, "partner_thickness_A": 9.3, "wire_atoms_in_a_full_layer": 18, "wire_atoms_added_at_the_interface": 0, "wires_outer_layers": [{"atoms": 18, "spacing_from_the_partners_first_layer_A": 2.25}], "pairs_across_the_interface": {"Si-Ta": {"shortest_A": 2.52, "within_3.37_A": {"pairs_per_nm2": 28.8, "mean_A": 2.77}}, "Ti-Ta": {"shortest_A": 2.63, "within_3.96_A": {"pairs_per_nm2": 22.9, "mean_A": 3.26}}}, "work_of_separation_J_m2": 3.99, "work_of_adhesion_against_a_perfect_face_J_m2": 3.99, "work_of_parting_one_layer_within_the_wire_J_m2": 2.99, "found_by": "learned potentials' searches over translations and the number of the wire's formula units, with the lowest forms relaxed in r²SCAN. The orientation and termination were chosen, and the interface was kept sharp."}, "in_the_perfect_crystal": [{"form": "in place of Si", "r²SCAN": {"site_without_the_guest": {"neighbours": "5 Si at a mean 2.66 Å and 5 Ti at a mean 2.67 Å", "Voronoi_volume_A3": 13.9}, "guest_to_neighbours_A": {"Ti": [2.49, 2.5, 2.67, 2.67, 2.75], "Si": [2.79, 2.79, 2.79, 2.94, 2.94, 3.22, 3.22, 3.24, 3.24]}, "guest_Voronoi_volume_A3": 14.9, "largest_move_of_the_host_A": 0.28, "guest_Bader_charge_e": -0.83}}], "at_the_interface": [{"form": "in place of Si, 0.8 Å from the plane", "such_places_per_nm2": 0.85, "r²SCAN": {"site_without_the_guest": {"neighbours": "4 Si at a mean 2.73 Å, 3 Ta at a mean 2.64 Å and 2 Ti at a mean 2.75 Å", "Voronoi_volume_A3": 15.7}, "guest_off_that_site_A": 0.38, "guest_to_neighbours_A": {"Ta": [2.41, 2.52, 2.54], "Ti": [2.55], "Si": [2.92, 2.99, 3.08, 3.3, 3.32, 3.47]}, "guest_Voronoi_volume_A3": 17.3, "largest_move_of_the_host_A": 0.32, "guest_Bader_charge_e": -0.86, "segregation_energy_eV": -1.03}}, {"form": "in place of Si, 3.1 Å from the plane", "such_places_per_nm2": 0.85, "r²SCAN": {"site_without_the_guest": {"neighbours": "6 Si at a mean 2.73 Å and 5 Ti at a mean 2.82 Å", "Voronoi_volume_A3": 15.1}, "guest_off_that_site_A": 0.41, "guest_to_neighbours_A": {"Ti": [2.41, 2.47, 2.63, 2.93], "Si": [2.82, 2.82, 2.88, 2.89, 2.95, 3.21, 3.24, 3.27, 3.44]}, "guest_Voronoi_volume_A3": 16.3, "largest_move_of_the_host_A": 0.46, "guest_Bader_charge_e": -0.79, "segregation_energy_eV": -0.92}}, {"form": "in place of Si, 3.2 Å from the plane", "such_places_per_nm2": 0.85, "r²SCAN": {"site_without_the_guest": {"neighbours": "5 Ti at a mean 2.66 Å and 5 Si at a mean 2.73 Å", "Voronoi_volume_A3": 14.5}, "guest_to_neighbours_A": {"Ti": [2.47, 2.56, 2.6, 2.63, 2.69], "Si": [2.83, 2.87, 3.01, 3.04, 3.09, 3.25, 3.3, 3.35, 3.42]}, "guest_Voronoi_volume_A3": 15.7, "largest_move_of_the_host_A": 0.37, "guest_Bader_charge_e": -0.84, "segregation_energy_eV": -0.82}}, {"form": "in place of Si, 1.0 Å from the plane (the roomiest site)", "such_places_per_nm2": 0.85, "r²SCAN": {"site_without_the_guest": {"neighbours": "3 Ta at a mean 2.74 Å, 4 Ti at a mean 2.79 Å and 6 Si at a mean 3.12 Å", "Voronoi_volume_A3": 16.3}, "guest_off_that_site_A": 0.56, "guest_to_neighbours_A": {"Ti": [2.45, 2.55, 2.58], "Ta": [2.63, 2.64, 2.66], "Si": [3.22, 3.28, 3.32, 3.37, 3.44, 3.47, 3.57, 3.91, 3.98, 4.03]}, "guest_Voronoi_volume_A3": 16.9, "largest_move_of_the_host_A": 0.41, "guest_Bader_charge_e": -0.92, "segregation_energy_eV": -0.79}}, {"form": "in place of Si, 3.5 Å from the plane", "such_places_per_nm2": 0.85, "r²SCAN": {"site_without_the_guest": {"neighbours": "5 Si at a mean 2.67 Å and 5 Ti at a mean 2.64 Å", "Voronoi_volume_A3": 14.1}, "guest_to_neighbours_A": {"Ti": [2.41, 2.47, 2.54, 2.72, 2.88], "Si": [2.83, 2.84, 2.86, 2.9, 3.12, 3.22, 3.31, 3.39, 3.42]}, "guest_Voronoi_volume_A3": 15.3, "largest_move_of_the_host_A": 0.28, "guest_Bader_charge_e": -0.85, "segregation_energy_eV": -0.7}}, {"form": "in place of Si, 0.7 Å from the plane", "such_places_per_nm2": 0.85, "r²SCAN": {"site_without_the_guest": {"neighbours": "3 Si at a mean 2.65 Å, 5 Ti at a mean 2.76 Å and 2 Ta at a mean 2.75 Å", "Voronoi_volume_A3": 15.1}, "guest_off_that_site_A": 0.64, "guest_to_neighbours_A": {"Ti": [2.42, 2.45, 2.47], "Ta": [2.44, 2.47], "Si": [2.94, 3.17, 3.23, 3.4, 3.64]}, "guest_Voronoi_volume_A3": 15.5, "largest_move_of_the_host_A": 0.27, "guest_Bader_charge_e": -1.0, "segregation_energy_eV": -0.4}}, {"form": "in place of Si, 1.6 Å from the plane (the tightest site)", "such_places_per_nm2": 0.85, "r²SCAN": {"site_without_the_guest": {"neighbours": "5 Si at a mean 2.56 Å, 4 Ti at a mean 2.69 Å and 1 Ta at a mean 2.52 Å", "Voronoi_volume_A3": 12.9}, "guest_to_neighbours_A": {"Ti": [2.44, 2.44, 2.57, 2.63], "Ta": [2.46], "Si": [2.65, 2.83, 2.89, 3.04, 3.12, 3.19]}, "guest_Voronoi_volume_A3": 14.4, "largest_move_of_the_host_A": 0.68, "guest_Bader_charge_e": -0.93, "segregation_energy_eV": -0.3}}], "lowest_form": {"segregation_energy_eV": {"r²SCAN": -1.03, "PBEsol": -0.84, "RPBE": -0.97}, "agreement": "The methods agree on the sign. In r²SCAN, PBEsol and RPBE the interface binds the guest. They span 0.19 eV, or 18% of the largest."}, "cohesion": {"method": "The cell is parted between its two materials by 13 Å of vacuum, with a dipole correction, and relaxed. The change in the work of separation is the guest's energy on the faces less that in its lowest form at the interface (Rice and Wang's measure), so a positive one strengthens it and a negative one embrittles it. This is ideal brittle parting, with no plasticity, and it matters only as far as the guest gathers there. r²SCAN relaxed 8 of the potential's forms on the faces. The two materials stay joined at the cell's second interface.", "lab_check": "This sort missed its lab check, of the sign of a guest's effect on adhesion. With the guest in the lowest form that counted on either face, r²SCAN (in some cases r²SCAN+rVV10) had the right sign in 12 of 13 cases where it lowers a measured adhesion, and in 6 of 11 where it raises one (3 of 11 before we found values on oxides' faces unsound, and stopped counting them). With the guest kept on the wire's face those were 9 of 13 and 9 of 11. Most of the measurements are loose, and a bare face can be far more reactive than a real one.", "with_the_guest_on_the_face_of_the_wire": {"form": "0.7 Å beyond the outermost plane of the face of TiSi2, with one Si site left empty 1.6 Å away", "r²SCAN": {"site_without_the_guest": {"neighbours": "2 Si at a mean 2.50 Å and 4 Ti at a mean 2.60 Å"}, "guest_off_that_site_A": 1.57, "guest_to_neighbours_A": {"Ti": [2.42, 2.67, 2.7]}, "largest_move_of_the_host_A": 0.28, "guest_Bader_charge_e": -0.77, "change_in_work_function_eV": -0.04, "segregation_energy_eV": -3.5}, "change_in_work_of_separation_eV_per_guest": {"r²SCAN": -2.46, "PBEsol": -2.3, "RPBE": -2.54}}, "with_the_guest_on_the_face_of_the_other_material": {"form": "1.8 Å beyond the outermost plane of the face of Ta, with one Si site left empty on the other face", "r²SCAN": {"site_without_the_guest": {"neighbours": "3 Si at a mean 2.53 Å and 2 Ti at a mean 2.58 Å"}, "guest_to_neighbours_A": {"Ta": [2.54, 2.55, 2.68]}, "largest_move_of_the_host_A": 1.33, "guest_Bader_charge_e": -0.74, "change_in_work_function_eV": -0.12}}, "notes_on_the_results": {"doubts": ["The clean TiSi2 parts more easily within itself, so this isn't where the joint would break, and its own atoms may also gain by staying on the other face."]}}, "structure": {"about": "The lowest form at the interface, relaxed in r²SCAN, in Å, from the guest outwards. The interface is normal to z.", "cell": [[7.115, 4.132, 0.0], [-7.2, 12.397, 0.0], [-0.696, -0.147, 22.299]], "atoms": "Cl 0.00 0.00 0.00; Ta 0.18 1.63 1.76; Ta 1.60 -0.87 1.74; Ta -1.28 -1.50 1.61; Ti 2.39 0.65 -0.65; Si 1.01 -2.71 -0.38; Si -0.30 0.89 -2.83; Si -2.02 2.32 -0.01; Ti -0.43 -1.81 -2.66; Si 1.11 3.09 -0.36; Si -2.73 -1.74 -0.74; Si 1.92 -0.35 -2.87; Ta -2.78 0.97 1.99; Si -2.61 -0.25 -2.71; Ti -3.83 0.54 -0.57; Si 3.56 -1.62 -0.12; Ta -0.57 0.07 4.04; Ta 3.00 2.24 1.64; Ti 2.07 2.47 -2.76; Ti -1.57 -3.95 -0.61; Ta 0.17 -3.94 1.74; Ti -2.56 2.39 -2.72; Si 1.95 -3.14 -2.68; Ta -1.36 3.99 1.96; Si -0.22 3.82 -2.66; Ta 2.28 0.67 4.03; Ta 0.87 -2.38 4.05; Ta 4.40 -0.24 1.89; Ta 2.97 -3.30 1.86; Si -0.31 -0.39 -4.89; Ti -1.42 4.71 -0.59; Si 4.25 0.92 -2.73; Ta 1.46 4.63 1.74; Ta 0.82 3.12 4.10; Si -4.04 3.20 -0.96; Ti 3.22 -4.11 -0.65; Ta -2.05 2.56 4.15; Si -0.34 -4.51 -2.78; Ta -1.95 -2.90 4.06; Si 0.67 -5.30 -0.47; Ti 4.26 -1.71 -2.78; Si 2.01 1.01 -4.92; Ta -3.47 -0.50 4.13; Ti -0.33 2.40 -4.85; Ti 2.02 -1.76 -4.91; Ta -4.19 3.50 1.56; Si -2.75 1.02 -4.87; Ta 3.73 -1.85 4.05; Si -0.40 -3.15 -4.87; Ti -2.72 -1.73 -4.83; Si -5.08 1.05 -2.74; Si 1.02 5.98 -0.47; Si 5.68 -2.51 -0.99; Si -2.75 5.16 -2.69; Si 2.06 3.82 -4.88; Ta 0.15 1.58 6.36; Ta 1.56 -0.87 6.33; Ta 5.80 -2.83 1.52; Si 4.42 -0.34 -4.94; Ta -1.25 -1.43 6.35; Ta -4.90 2.01 4.06; Si -2.69 3.80 -4.83; Ta -0.57 -5.45 4.00; Ta 2.27 -4.93 4.07; Ti 2.06 -5.88 -2.71; Ta 1.60 -6.41 1.73; Si 4.47 -4.47 -2.77; Si -3.96 5.65 -0.42; Si 2.06 -4.46 -4.86; Ta -0.65 5.61 4.11; Si -5.14 3.86 -2.89; Ta -2.74 1.03 6.43; Si -0.41 5.14 -4.85; Ti -0.36 6.56 -2.70; Ti -1.55 0.34 -6.98; Si 0.80 -1.07 -7.05; Si 4.36 -3.13 -4.91; Ta 0.03 7.08 1.74; Si 0.86 1.72 -7.04; Ta -2.78 6.54 1.70; Ta -3.52 5.00 4.06; Ta 3.00 2.19 6.37; Ta 0.16 -3.93 6.36; Ti -5.12 2.41 -4.91; Si -1.51 -2.41 -6.98; Si -1.52 7.39 -0.43; Ti -0.35 -5.86 -4.95; Ta -1.36 4.05 6.38; Ta 4.47 -0.28 6.29; Si -1.58 3.07 -6.94; Ta 2.97 -3.43 6.30; Ti 3.20 0.32 -7.07; Ti -6.32 4.48 -0.70; Ta 5.13 -4.34 4.01; Si -0.30 -7.29 -2.91; Ti 0.84 -3.80 -7.03; Ta 1.54 4.64 6.38; Si 3.26 -2.38 -7.06; Si -3.87 1.75 -6.97; Si 3.17 3.04 -6.99; Ti 0.83 4.48 -7.02; Ta -4.19 3.51 6.42; Ti -2.77 6.52 -4.88; Ta -0.44 0.06 8.67; Ta -6.36 4.47 4.04; Si -5.19 5.20 -4.93; Ta 2.33 0.65 8.68; Si 5.54 -1.07 -7.08; Ta 5.85 -2.84 6.31; Ta 0.90 -2.32 8.73; Ti -3.92 4.47 -6.96; Ta 1.56 -6.42 6.34; Ta 0.88 3.17 8.61; Si -1.54 -1.06 -9.05; Si 3.20 -5.15 -6.98; Ta 3.71 -1.86 8.28; Si -1.53 5.89 -6.98; Ti 0.81 0.32 -9.23; Ta -1.96 2.46 8.74; Si -0.37 7.88 -4.95; Si -1.53 1.75 -9.09; Ta -1.93 -3.03 8.66; Ta -3.35 -0.45 8.87; Ta 0.05 7.10 6.33; Ta -2.81 6.49 6.37; Si 0.90 -2.43 -9.19; Si 0.90 -6.53 -7.07; Si 0.75 3.06 -9.19; Ti 5.61 -3.77 -7.05; Si 3.16 -1.06 -9.27; Si 3.21 1.73 -9.19; Ti -4.01 0.36 -9.04; Ti -1.55 -3.77 -9.17; Si 0.78 7.23 -7.07; Ta 2.24 -4.83 8.66; Ti -1.48 4.46 -9.03; Ta -0.68 5.50 8.61; Ta -4.95 2.08 8.74; Ta -0.60 -5.54 8.72; Si -3.98 3.08 -9.09; Ti 3.25 -3.81 -9.17; Si 0.80 -5.15 -9.19; Ta -3.57 4.97 8.87; Si 1.31 -0.58 10.78; Si 0.87 5.89 -9.21; Ta 5.08 -4.39 8.69; Si -1.37 0.88 10.92; Si 5.65 -2.39 -9.26; Ti -1.09 -1.76 11.04; Ti 1.24 2.12 11.01; Si -2.77 -0.37 -10.94; Si -3.96 5.88 -9.04; Si -1.17 3.90 10.76; Si 3.69 0.98 10.90; Si 1.40 -3.40 10.97; Ti 3.71 -1.86 10.90; Ta -6.46 4.48 8.65; Si -1.60 7.22 -9.18; Si 1.38 4.78 10.76; Ti -3.45 2.27 11.12; Si -1.09 -4.45 10.96; Ti -6.32 4.50 -9.25; Si -2.73 5.21 -10.94; Si 3.73 -4.70 10.90; Ti 1.39 -6.09 11.04; Si -5.52 3.67 10.90; Si 6.11 -3.14 10.77; Ti -1.02 6.56 11.01"}, "run_times": ["relaxations with the learned potential PET-MAD, which propose the guest's sites, 3 runs (96 to 168 atoms): 51 to 589 s each on 16 vCPUs (AMD EPYC, Intel Xeon).", "r²SCAN relaxation, 24 runs (96 to 168 atoms): 70 to 3,036 s each on 8 vCPUs (AMD EPYC, Intel Xeon).", "r²SCAN single point, with a search for lower electronic states, in the DFT code, 2 runs (96 atoms): 284 to 297 s each on 8 vCPUs (AMD EPYC).", "PBEsol stresses of the perfect crystal, for its lattice, in the DFT code (6 atoms): 76 s on 16 vCPUs (AMD EPYC).", "PBEsol single point, with a search for lower electronic states, in the DFT code, 2 runs (96 atoms): 195 to 201 s each on 8 vCPUs (AMD EPYC).", "RPBE stresses of the perfect crystal, for its lattice, in the DFT code (6 atoms): 59 s on 16 vCPUs (AMD EPYC).", "RPBE single point, with a search for lower electronic states, in the DFT code, 2 runs (96 atoms): 169 to 181 s each on 8 vCPUs (AMD EPYC).", "r²SCAN single point, with a search for lower electronic states, in the DFT code, 2 runs (168 atoms): 42 to 70 s each on one H200.", "r²SCAN single point, with a search for lower electronic states, in the DFT code, 7 runs (168 atoms): 699 to 2,222 s each on 16 vCPUs (AMD EPYC, Intel Xeon).", "PBEsol single point, with a search for lower electronic states, in the DFT code, 4 runs (168 atoms): 25 to 41 s each on one H100.", "PBEsol single point, with a search for lower electronic states, in the DFT code (168 atoms): 693 s on 16 vCPUs (Intel Xeon).", "RPBE single point, with a search for lower electronic states, in the DFT code, 4 runs (168 atoms): 26 to 40 s each on one H100.", "RPBE single point, with a search for lower electronic states, in the DFT code (168 atoms): 440 s on 16 vCPUs (AMD EPYC).", "r²SCAN single point, with a search for lower electronic states, in the DFT code, 2 runs (168 atoms): 76 to 84 s each on one H100."]}